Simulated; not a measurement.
{"guest": "Nb", "face": "NiAl(110)", "about": "Nb in place of Al, from the face inwards. That bears on whether it gathers at the face of a growing film of NiAl, or is buried in it. The face was cut from the crystal with a = 2.88 Å, with Al and Ni outermost.", "method": "Plane-wave PAW DFT in VASP 6.6.1, with its usual datasets at 450 eV. rev-vdW-DF2 made the structures, from the proposals of the learned potential PET-MAD. RPBE, BEEF-vdW and r²SCAN+rVV10 are single points on those, with all lengths scaled to each one's own lattice. The face is an ideal one, in a small cell with no other defect, and energies are electronic unless they say otherwise. The slab is Al36Ni36, 10.3 Å thick with its lowest 24 atoms held, in a cell of 0.70 nm² by 23.7 Å. Its k-mesh is 3×3 for structures and 4×4 shifted for energies, which are extrapolated from a Gaussian smearing of 0.2 eV, and have a dipole correction. The slab's runs have no spin, and each state was tested for a magnet from one start in rev-vdW-DF2. Against rev-vdW-DF2's, lengths are +1.3% in RPBE, +0.7% in BEEF-vdW, -0.7% in r²SCAN+rVV10. The guest is counted from solid Nb, and the atom that it replaces from solid Al, which needn't be in equilibrium with this compound.", "search": "One Al atom was replaced in each of 3 of its planes. At each site, PET-MAD relaxed 32 starts up to 1.5 Å off the site, and DFT the lowest one or two that stayed within 2.4 Å of it and left the other atoms on theirs. Any structure in which whole planes of the film had slid was set aside, even if lower, since these values are for the unfaulted film. The guest may be lower between the atoms, on top of the face, or where a neighbour has filled the site, none of which is sought here, and nor is any barrier.", "known_errors": ["Our check against measurements, mostly quoted ones, had only lone atoms in pure metals, with no halogen and only two on a lattice site. It added the interstitials' zero-point energies. For the deepest H's energy against the enthalpy of solution in the bulk, in 14 cases (H), rev-vdW-DF2 was off by a mean 0.11 eV (24% of their mean size), and by 21% in the changes between them, which met our mark. The first figure is 42% in RPBE, 52% in BEEF-vdW and 23% in r²SCAN+rVV10. For the face's state against the deepest, beside the enthalpy of segregation, in 15 cases (C, S, Si and H), rev-vdW-DF2 was off by a mean 0.29 eV (23% of their mean size), and by 56% in the changes between them, which missed our mark. The first figure is 25% in RPBE, 25% in BEEF-vdW and 30% in r²SCAN+rVV10. Those on a lattice site were off by 0.70 eV (50%) and 0.75 eV (79%), against measurements that we had marked beforehand as weak.", "In random samples, the differences between a case's states and tops moved by a mean 0.01 eV (1% of their mean size) and at most 0.10 eV, in 174 cases, with two more k-points each way in rev-vdW-DF2. Lone atoms' formation energies then moved by a mean 0.01 eV (1% of their mean size) and at most 0.14 eV, in 171 cases. The Bader charges' grid wasn't tested.", "Our DFT code, a second code with its own datasets, differed on the energies between states and tops by a mean 0.02 eV (1% of their mean size) and at most 0.14 eV, in 122 cases, and in r²SCAN+rVV10 by a mean 0.02 eV (1% of their mean size) and at most 0.15 eV, in 122 cases. It didn't repeat the formation energies.", "On lattice sites, a larger slab moved those differences in rev-vdW-DF2 by a mean 0.11 eV (13% of their mean size) and at most 0.53 eV, in 18 cases, and the formation energies by a mean 0.09 eV (5% of their mean size) and at most 0.59 eV, in 20 cases.", "Between the atoms, a larger slab moved those differences in rev-vdW-DF2 by a mean 0.08 eV (4% of their mean size) and at most 0.37 eV, in 9 cases, and the formation energies by a mean 0.05 eV (4% of their mean size) and at most 0.20 eV, in 9 cases.", "With three times the starts, on the same potential, 1 of 119 states and 1 of 15 tops were new or over 0.05 eV lower."], "sites": [{"site_under_the_outermost_atoms_Å": 0.0, "the_guest_lies": "in the site", "formation_energy_eV": {"rev-vdW-DF2": 1.45, "RPBE": 1.33, "BEEF-vdW": 1.43, "r²SCAN+rVV10": 1.41, "range": "0.12 eV, 9% of their mean size", "signs": "agree"}, "energy_over_that_at_4.2_Å_eV": {"rev-vdW-DF2": -0.05, "RPBE": -0.1, "BEEF-vdW": -0.11, "r²SCAN+rVV10": -0.24, "range": "0.19 eV, 152% of their mean size", "signs": "agree"}, "in_rev-vdW-DF2": {"move_off_the_site_Å": 0.08, "height_over_the_clean_face's_outermost_atoms_Å": 0.08, "nearest_neighbours_Å": {"Ni": [2.53, 2.53, 2.54, 2.54, 2.56, 2.56], "Al": [2.9, 2.9, 3.0, 3.0]}, "bader_charge_e": 0.89, "largest_move_of_a_film_atom_Å": 0.09, "it_and_its_neighbours_Å": "Nb 0.00 0.00 0.08; Ni 1.44 2.06 -0.18; Ni -1.44 -2.06 -0.18; Ni -2.42 0.71 -0.18; Ni 2.42 -0.71 -0.19; Ni -0.46 1.31 -2.07; Ni 0.46 -1.31 -2.07; Al 0.96 -2.73 0.02; Al -0.96 2.73 0.02; Al 1.93 0.68 -2.11; Al -1.93 -0.68 -2.11"}}, {"site_under_the_outermost_atoms_Å": 2.1, "the_guest_lies": "in the site", "formation_energy_eV": {"rev-vdW-DF2": 1.17, "RPBE": 1.1, "BEEF-vdW": 1.22, "r²SCAN+rVV10": 1.3, "range": "0.20 eV, 17% of their mean size", "signs": "agree"}, "energy_over_that_at_4.2_Å_eV": {"rev-vdW-DF2": -0.33, "RPBE": -0.33, "BEEF-vdW": -0.32, "r²SCAN+rVV10": -0.35, "range": "0.03 eV, 9% of their mean size", "signs": "agree"}, "in_rev-vdW-DF2": {"move_off_the_site_Å": 0.1, "height_over_the_clean_face's_outermost_atoms_Å": -2.03, "nearest_neighbours_Å": {"Ni": [2.44, 2.44, 2.52, 2.52, 2.53, 2.53, 2.58, 2.58], "Al": [2.91, 2.92, 2.93, 2.93, 2.95, 2.95]}, "bader_charge_e": 0.97, "largest_move_of_a_film_atom_Å": 0.12, "it_and_its_neighbours_Å": "Nb 0.00 0.00 -2.03; Ni -0.51 1.41 -0.10; Ni 0.51 -1.41 -0.10; Ni 1.44 2.07 -2.13; Ni -1.44 -2.07 -2.13; Ni 2.43 -0.70 -2.12; Ni -2.43 0.70 -2.12; Ni 0.48 -1.38 -4.15; Ni -0.48 1.38 -4.15; Al 0.97 -2.75 -2.09; Al -0.97 2.75 -2.09; Al -1.95 -0.70 0.04; Al 1.95 0.70 0.04; Al 1.92 0.68 -4.16; Al -1.92 -0.68 -4.16"}}, {"site_under_the_outermost_atoms_Å": 4.2, "the_guest_lies": "in the site", "formation_energy_eV": {"rev-vdW-DF2": 1.5, "RPBE": 1.43, "BEEF-vdW": 1.54, "r²SCAN+rVV10": 1.65, "range": "0.22 eV, 14% of their mean size", "signs": "agree"}, "in_rev-vdW-DF2": {"move_off_the_site_Å": 0.06, "height_over_the_clean_face's_outermost_atoms_Å": -4.11, "nearest_neighbours_Å": {"Ni": [2.51, 2.51, 2.53, 2.53, 2.53, 2.53, 2.55, 2.55], "Al": [2.9, 2.9, 2.91, 2.91, 2.93, 2.93]}, "bader_charge_e": 0.96, "largest_move_of_a_film_atom_Å": 0.09, "it_and_its_neighbours_Å": "Nb 0.00 0.00 -4.11; Ni -0.49 1.37 -2.06; Ni 0.49 -1.37 -2.06; Ni 1.46 2.06 -4.13; Ni -1.46 -2.06 -4.13; Ni -2.43 0.68 -4.12; Ni 2.43 -0.68 -4.12; Ni -0.47 1.36 -6.21; Ni 0.47 -1.36 -6.21; Al 1.94 0.68 -2.05; Al -1.94 -0.69 -2.05; Al 0.97 -2.74 -4.14; Al -0.97 2.74 -4.14; Al -1.93 -0.68 -6.20; Al 1.93 0.68 -6.20"}}], "run_times": ["rev-vdW-DF2 single points on a crystal at several volumes in VASP, 3 runs (1 to 2 atoms): 364 to 382 s each on 16 vCPUs (AMD EPYC).", "RPBE single points on a crystal at several volumes in VASP, 3 runs (1 to 2 atoms): 19 to 28 s each on 16 vCPUs (AMD EPYC, Intel Xeon).", "BEEF-vdW single points on a crystal at several volumes in VASP, 3 runs (1 to 2 atoms): 347 to 385 s each on 16 vCPUs (AMD EPYC).", "r²SCAN+rVV10 single points on a crystal at several volumes in VASP, 3 runs (1 to 2 atoms): 86 to 100 s each on 16 vCPUs (AMD EPYC).", "a search with the learned potential PET-MAD, 4 runs (72 atoms): 51 to 75 s each on 16 vCPUs (AMD EPYC, Intel Xeon).", "rev-vdW-DF2 relaxation of a slab in VASP, with the learned potential PET-MAD choosing the steps, 5 runs (72 atoms): 572 to 855 s each on 16 vCPUs (AMD EPYC).", "rev-vdW-DF2 single point on a slab in VASP, with Bader's charges by critic2, 4 runs (72 atoms): 447 to 981 s each on 16 vCPUs (AMD EPYC, Intel Xeon).", "RPBE, BEEF-vdW and r²SCAN+rVV10 single points on a slab in VASP, 4 runs (72 atoms): 2,386 to 8,268 s each on 16 vCPUs (AMD EPYC, Intel Xeon).", "rev-vdW-DF2 test for spin in VASP, 4 runs (72 atoms): 1,074 to 1,770 s each on 16 vCPUs (AMD EPYC, Intel Xeon)."]}